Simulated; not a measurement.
{"formula": "MnSn2SbSe5", "space_group": "Cmc2_1", "property": "relaxed structure and formation energy", "method": {"name": "r²SCAN+rVV10", "program": "dft"}, "notes": ["A learned potential took the relaxation's first steps, and DFT finished it. No distortion of lower symmetry was looked for, except any that an order of spins or orbitals brings, so the crystal may be unstable against one.", "The values with spin–orbit coupling rest on a further run, with no atom moved and the spins started along c. All the others leave it out.", "The hull is built from a list of measured and predicted phases of these elements, in the same method. Most of those were relaxed by a learned potential and then loosely by DFT, which in a few left the potential's cell as it was.", "In our tests the cohesive energies of 22 transition metals missed by 0.4 eV per atom on average, and a compound carries its elements' errors in proportion.", "A label such as Sn1 counts that element's sites, in the structure's order.", "Our list of phases has no other structure of this formula, so none was compared.", "Its gap is called direct or indirect in the zone of the magnetic cell, which is twice as large as the crystal's primitive cell and folds its bands.", "r²SCAN+rVV10 can choose the wrong magnetic order, or give one to a crystal that really has none."], "caution": "Some of these results are doubtful; see the notes after them.", "structure": {"cell": {"a": 4.024, "b": 17.89, "c": 12.804}, "sites": [["Mn", "4a", 0, 0.0339, 0], ["Sn", "4a", 0, 0.3725, 0.1682], ["Sn", "4a", 0, 0.3916, 0.781], ["Sb", "4a", 0, 0.2832, 0.4576], ["Se", "4a", 0, 0.021, 0.676], ["Se", "4a", 0, 0.0979, 0.4347], ["Se", "4a", 0, 0.156, 0.0934], ["Se", "4a", 0, 0.2354, 0.8033], ["Se", "4a", 0, 0.4226, 0.3908]], "relaxed_in": "r²SCAN+rVV10", "before_relaxation": {"source": "a calculated one from the Alexandria database", "space_group": "Cmc2_1", "cell": {"a": 4.091, "b": 17.998, "c": 12.975}, "sites": [["Mn", "4a", 0, 0.0322, 0], ["Sn", "4a", 0, 0.3749, 0.1701], ["Sn", "4a", 0, 0.3907, 0.7824], ["Sb", "4a", 0, 0.2861, 0.4523], ["Se", "4a", 0, 0.0175, 0.6758], ["Se", "4a", 0, 0.1001, 0.4381], ["Se", "4a", 0, 0.1546, 0.0882], ["Se", "4a", 0, 0.2321, 0.7997], ["Se", "4a", 0, 0.4276, 0.3914]]}}, "values": {"formation_energy_eV_per_atom": -0.455, "energy_above_hull_meV_per_atom": 66, "cohesive_energy_eV_per_atom": 3.42, "band_gap_eV": 0.18, "gap_is_direct": false, "least_direct_gap_eV": 0.23, "density_g_per_cm3": 5.83, "volume_Å3_per_atom": 25.61, "magnetic_order": "antiferromagnetic", "kind_of_order_is_decided_in_this_method": true, "net_moment_μB_per_formula_unit": 0.0, "formation_energy_with_spin_orbit_eV_per_atom": -0.448, "band_gap_with_spin_orbit_eV": 0.15, "dimensions_of_bonding": 3, "is_polar": true, "nearest_neighbours_Å": {"Mn–Se": 2.46, "Sb–Se": 2.64, "Sn–Se": 2.77}, "neighbours": {"Mn": "5 Se at 2.46 to 2.57 Å [distorted MnSe₅ trigonal bipyramid]", "Sn1": "5 Se (2 at 2.77, 1 at 2.99 and 2 at 3.28 Å) [2 more Se at 3.64 Å]", "Sn2": "7 Se (3 at 2.81 to 2.82 and 4 at 3.25 to 3.35 Å) [1 more Se at 3.61 Å]", "Sb": "6 Se (5 at 2.64 to 2.87 and 1 at 3.33 Å)", "Se1": "1 Mn at 2.46 Å and 4 Sn (2 at 2.77 and 2 at 3.35 Å)", "Se2": "1 Mn at 2.50 Å, 2 Sn at 2.82 Å and 1 Sb at 3.33 Å", "Se3": "1 Mn at 2.49 Å, 2 Sb at 2.87 Å and 2 Sn at 3.25 Å", "Se4": "3 Sn (1 at 2.81 and 2 at 3.28 Å) and 2 Sb at 2.84 Å", "Se5": "2 Mn at 2.57 Å, 1 Sb at 2.64 Å and 1 Sn at 2.99 Å"}, "shortest_distances_of_other_pairs_Å": {"Mn–Sb": 3.88}, "lowest_mixture_of_other_formulas": [{"formula": "MnSb2Se4", "space_group": "C2/m", "share_of_atoms": 0.389, "formation_energy_eV_per_atom": -0.474, "structure_is_from": "the Materials Project"}, {"formula": "SnSe", "space_group": "Pnma", "share_of_atoms": 0.333, "formation_energy_eV_per_atom": -0.478, "structure_is_from": "the Materials Project"}, {"formula": "SnSe2", "space_group": "P-3m1", "share_of_atoms": 0.167, "formation_energy_eV_per_atom": -0.443, "structure_is_from": "the Materials Project"}, {"formula": "MnSe", "space_group": "P6_3/mmc", "share_of_atoms": 0.111, "formation_energy_eV_per_atom": -0.93, "structure_is_from": "the Materials Project"}], "energy_above_that_mixture_meV_per_atom": 66}, "notes_on_the_results": {"notes": ["Through its 5 Se, Mn shares edges with 2 Sn and 2 Sb, and corners with 2 Mn (Mn–Se–Mn 103°), 6 Sn and 1 Sb. Through its 5 Se, Sn1 shares a face with 1 Sb, edges with 3 Sn, and corners with 4 Mn, 4 Sn (Sn–Se–Sn 122 to 158°) and 2 Sb. Through its 7 Se, Sn2 shares faces with 2 Sn, edges with 2 Mn, 1 Sn and 3 Sb, and corners with 2 Mn, 4 Sn and 2 Sb. Through its 6 Se, Sb shares a face with 1 Sn, edges with 2 Mn, 3 Sn and 2 Sb, and corners with 1 Mn and 4 Sn.", "The formation energy is relative to antiferromagnetic δ-Mn (lower in r²SCAN+rVV10 than its usual form), grey Sn, rhombohedral Sb and trigonal Se.", "Spin–orbit coupling changes the gap by at most a third, and on average narrows the direct gaps by under a third of the least one, so the bands are taken not to be inverted by it. Its band edges weren't searched for again with spin–orbit coupling, so its gap with that may be too wide.", "Calculated moments can open a gap as narrow as this crystal's in one that is really a metal, as r²SCAN's do in TaSe₂, though a real gap may also be wider."], "on_the_method": {"known_error": "On compounds with a large volume per atom in our tests, it missed measured formation enthalpies by 0.06 eV per atom and volumes by 1.7% on average. Its competing phases and elements may have used any of our builds. Put on one zero, their energies agreed within 0.13 meV per atom in nine of ten, but about one magnetic run in fifty ended in another state."}}, "run_times": {"relaxation_and_ground_state": ["The learned potential PET-OMat, first guess at the structure, which DFT may not use (18 atoms): 8 s on 4 vCPUs (AMD EPYC).", "r²SCAN+rVV10 single point (18 atoms, 20 k-points, spin-polarised): 30 s on 4 vCPUs (AMD EPYC).", "r²SCAN+rVV10 single point, 15 runs (spin-polarised): from 19 s (18 atoms, 81 k-points, light settings) to 80 s (36 atoms, 72 k-points) on 16 vCPUs (AMD EPYC), summing to 8.9 min.", "r²SCAN+rVV10 relaxation, 2 runs (spin-polarised): 71 s (36 atoms, 24 k-points, 7 steps) and 90 s (18 atoms, 120 k-points, 8 steps) on 16 vCPUs (AMD EPYC).", "r²SCAN+rVV10 single point with band energies, 4 runs (36 atoms, spin-polarised): from 41 s (12 k-points, bands at 16 k-points) to 4.0 min (72 k-points, bands at 80 k-points) on 16 vCPUs (AMD EPYC), summing to 10 min.", "r²SCAN+rVV10+SOC single point with band energies (36 atoms, 12 k-points, bands at 16 k-points): 2.8 min on 16 vCPUs (AMD EPYC).", "Together these used 6.6 vCPU-hours."]}}